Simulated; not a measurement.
{"formula": "NaFe2(HPO4)(PO4)", "space_group": "P-1", "property": "orbital make-up of the electronic states", "method": {"name": "r²SCAN+U (U = 2.5 eV on Fe), with Löwdin's projections of the states", "program": "our DFT code", "known_error": "In our tests on eleven compounds of Cr to Ni, VASP's U, which acts on other orbitals than our DFT code's, gave the d states 1 to 9 points more of the valence edge, in one made the lowest empty state another band's, and moved the d states' centre up by up to 0.4 eV and the anion's p down by up to 0.6 in the five where those were compared, while another choice of orbitals often changes a share by 10 to 60% of itself."}, "notes": ["Our DFT code projects the states on free atoms' orbitals, made orthogonal by Löwdin's method, and our own script averages over energy, so counts and shares are approximate.", "A shell's centre is the mean energy of the middle 80% of its filled states, over all its element's atoms, and its marks are the means around their 10% and 90% points. Its count includes its share of the bonds, so a formally empty shell has one too.", "Energies are from the valence-band top, and states are counted down to −12 eV. A shell may have gaps between its marks, so its centre is a mean and needn't be a level. Weight in a distant band can pull a mark far out, and the centre too.", "The U lowers the filled states of the shell that it acts on and raises the empty ones, so these figures depend on its size.", "The shares of the highest filled and the lowest empty state are means over any states that are degenerate with them. Those within 0.3 eV can differ, since a flatter band nearby can outweigh that state.", "The rest of the states lies in shells that aren't named, such as most elements' outer s, or in no orbital, as between the atoms. At the lowest empty state it is so large that the named shells are a poor description. Most metals' empty p shells aren't projected on, so their neighbours' counts and shares take in part of that weight.", "The remaining notes are on the crystal's structure and ground state.", "In our tests on oxides, the gap in r²SCAN with a U missed measured ones by 0.5 eV on average, and was about as often too wide as too narrow.", "r²SCAN+U can choose the wrong magnetic order, or give one to a crystal that really has none."], "caution": "Some of these results are doubtful; see the notes after them.", "values": {"filled_shells": {"Fe 3d": {"electrons_per_atom": 6.2, "centre_eV": -3.36, "lower_mark_eV": -6.3, "upper_mark_eV": -0.4}, "H 1s": {"electrons_per_atom": 0.4, "centre_eV": -9.45, "lower_mark_eV": -10.7, "upper_mark_eV": -5.9}, "P 3p": {"electrons_per_atom": 1.1, "centre_eV": -6.84, "lower_mark_eV": -8.3, "upper_mark_eV": -4.1}, "O 2p": {"electrons_per_atom": 5.1, "centre_eV": -4.67, "lower_mark_eV": -8.2, "upper_mark_eV": -2.2}}, "shares_within_0.3_eV_of_the_valence_band_top_percent": {"Fe 3d": 89, "O 2p": 9, "the rest": 2}, "shares_within_0.3_eV_of_the_conduction_band_bottom_percent": {"Fe 3d": 89, "O 2p": 4, "P 3p": 1, "the rest": 6}, "shares_of_the_highest_filled_state_percent": {"Fe 3d": 86, "O 2p": 11, "the rest": 2}, "shares_of_the_lowest_empty_state_percent": {"Fe 3d": 36, "O 2p": 2, "P 3p": 1, "H 1s": 1, "the rest": 60}}, "structure": {"cell": {"a": 5.192, "b": 8.502, "c": 8.865, "alpha": 94.52, "beta": 100.7, "gamma": 105.29}, "sites": [["Na", "2i", 0.0744, 0.313, 0.3132], ["Fe", "2i", 0.1839, 0.8804, 0.0931], ["Fe", "2i", 0.2779, 0.3961, 0.7271], ["H", "2i", 0.4257, 0.9383, 0.624], ["P", "2i", 0.3518, 0.7473, 0.4264], ["P", "2i", 0.3782, 0.2571, 0.063], ["O", "2i", 0.1002, 0.6004, 0.365], ["O", "2i", 0.1896, 0.1184, 0.1289], ["O", "2i", 0.207, 0.2587, 0.899], ["O", "2i", 0.3036, 0.8238, 0.5841], ["O", "2i", 0.3478, 0.7736, 0.9469], ["O", "2i", 0.38, 0.8793, 0.3172], ["O", "2i", 0.3892, 0.3085, 0.5395], ["O", "2i", 0.4168, 0.4177, 0.166]], "relaxed_in": "r²SCAN+U (U = 2.5 eV on Fe)", "starting_structure": "a measured one from the Crystallography Open Database"}, "ground_state": {"method": "r²SCAN+U", "program": "our DFT code", "energy_above_hull_meV_per_atom": 22, "magnetic_order": "ferrimagnetic"}, "notes_on_the_results": {"notes": ["What a shell has below the lowest energy that is counted, as in the 2s bands of N, O and F, is left out, so its count can be short. That limit may run through a band here, so the marks and centres of H 1s may depend on it.", "The remaining notes are on the crystal's structure and ground state.", "Its opposed Fe moments are equal, as in an antiferromagnet, and it counts as ferrimagnetic only because no symmetry relates their sites.", "The electrons with a U may settle in several states, and this is the lowest that a search found in this cell."]}, "run_times": {"this_property": ["Our DFT code, r²SCAN+U single point with density of states (28 atoms, 45 k-points, 588-point k-mesh for the density of states, spin-polarised): 3.2 min on 16 vCPUs (AMD EPYC)."]}}